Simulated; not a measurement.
{"formula": "HfZr3Mo8", "space_group": "R3m", "property": "electric field gradients and quadrupole couplings", "method": {"name": "r²SCAN", "program": "dft", "known_error": "In our tests on 74 crystals, 83 quadrupole couplings of various elements lay typically 10% from the measured ones, and within 25% four times in five, though small ones can be far off."}, "notes": ["The gradients are for atoms at rest. Vzz is the tensor's principal value of largest size. A coupling is the size of eQVzz/h, for the isotope's tabulated quadrupole moment Q (Stone, IAEA, INDC(NDS)-0833, 2021). A site's number counts its element's sites in the structure's order.", "Spin–orbit coupling is left out, which can move the gradients at and beside Hf. In our tests it moved some heavy elements' by next to nothing, and Bi's in Bi₂Se₃ by over half."], "caution": "Some of these results are doubtful; see the notes after them.", "structure": {"cell": {"a": 5.362, "c": 26.289}, "sites": [["Hf", "3a", 0, 0, 0], ["Zr", "3a", 0, 0, 0.1247], ["Zr", "3a", 0, 0, 0.4999], ["Zr", "3a", 0, 0, 0.6252], ["Mo", "3a", 0, 0, 0.3124], ["Mo", "3a", 0, 0, 0.8125], ["Mo", "9b", 0.1665, 0.8335, 0.8961], ["Mo", "9b", 0.1668, 0.8332, 0.3955]], "relaxed_in": "r²SCAN", "starting_structure": "a guess, made by putting other elements into another crystal's structure, and relaxing or resizing it with learned potentials"}, "values": {"sites": {"Hf": {"Vzz_1e21_V_per_m2": -0.11, "asymmetry": 0.0, "Vzz_axis": "along c (towards a neighbouring Zr)", "isotope": "177Hf", "quadrupole_coupling_size_MHz": 9.11, "highest_NQR_line_MHz": 1.95}, "Zr1": {"Vzz_1e21_V_per_m2": -0.03}, "Zr2": {"Vzz_1e21_V_per_m2": 0.03}, "Zr3": {"Vzz_1e21_V_per_m2": 0.03}, "Mo1": {"Vzz_1e21_V_per_m2": 1.0, "asymmetry": 0.0, "isotope": "95Mo", "quadrupole_coupling_size_MHz": 0.531, "highest_NQR_line_MHz": 0.159}, "Mo2": {"Vzz_1e21_V_per_m2": 0.65, "asymmetry": 0.0, "isotope": "95Mo", "quadrupole_coupling_size_MHz": 0.346, "highest_NQR_line_MHz": 0.104}, "Mo3": {"Vzz_1e21_V_per_m2": 0.87, "asymmetry": 0.3, "isotope": "95Mo", "quadrupole_coupling_size_MHz": 0.461, "highest_NQR_line_MHz": 0.136}, "Mo4": {"Vzz_1e21_V_per_m2": 0.9, "asymmetry": 0.18, "isotope": "95Mo", "quadrupole_coupling_size_MHz": 0.48, "highest_NQR_line_MHz": 0.143}}}, "ground_state": {"method": "r²SCAN", "program": "dft", "energy_above_hull_meV_per_atom": 0, "magnetic_order": "none"}, "notes_on_the_results": {"notes": ["At Hf, a coarser mesh of k-points changes the gradient by 18%.", "At Zr1, Zr2, Zr3, Mo1, Mo2, Mo3 and Mo4, a coarser mesh of k-points may change the gradient by up to a quarter, or by 0.04 × 10²¹ V/m² where it is small.", "At Zr1 the asymmetry comes out as 0.00, and 91Zr's coupling and highest NQR line as 0.122 and 0.037 MHz. Only Vzz is given as a value, and it shows only that the gradient is near zero, since in a metal so small a one may be mostly the k-mesh's noise.", "At Zr2 the asymmetry comes out as 0.00, and 91Zr's coupling and highest NQR line as 0.134 and 0.04 MHz. Only Vzz is given as a value, and it shows only that the gradient is near zero, since in a metal so small a one may be mostly the k-mesh's noise.", "At Zr3 the asymmetry comes out as 0.00, and 91Zr's coupling and highest NQR line as 0.12 and 0.036 MHz. Only Vzz is given as a value, and it shows only that the gradient is near zero, since in a metal so small a one may be mostly the k-mesh's noise."]}, "run_times": {"this_property": ["r²SCAN single point with electric field gradients (12 atoms, 864 k-points): 22 s on 16 vCPUs (AMD EPYC).", "r²SCAN single point with electric field gradients (12 atoms, 500 k-points): 43 s on 4 vCPUs (AMD EPYC).", "Together these used 8.7 vCPU-minutes."]}}